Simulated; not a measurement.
{"formula": "BaLaAuS3", "space_group": "Pnma", "property": "relaxed structure and formation energy", "method": {"name": "r²SCAN+rVV10", "program": "dft"}, "notes": ["A learned potential took the relaxation's first steps, and DFT finished it. No distortion of lower symmetry was looked for, except any that an order of spins or orbitals brings, so the crystal may be unstable against one.", "The values with spin–orbit coupling rest on a further run, with no atom moved. All the others leave it out.", "The hull is built from a list of measured and predicted phases of these elements, in the same method. Most of those were relaxed by a learned potential and then loosely by DFT, which in a few left the potential's cell as it was.", "In our tests the cohesive energies of 22 transition metals missed by 0.4 eV per atom on average, and a compound carries its elements' errors in proportion.", "A label such as S1 counts that element's sites, in the structure's order.", "The formation energy is relative to bcc Ba, double hcp La, fcc Au and orthorhombic S₈.", "Our list of phases has no other structure of this formula, so none was compared.", "The gap in r²SCAN+rVV10 is typically 20 to 30% too narrow, by our tests."], "values": {"formation_energy_eV_per_atom": -1.879, "energy_above_hull_meV_per_atom": 40, "cohesive_energy_eV_per_atom": 5.13, "band_gap_eV": 1.71, "gap_is_direct": true, "least_direct_gap_eV": 1.71, "density_g_per_cm3": 6.31, "volume_Å3_per_atom": 24.96, "magnetic_order": "none", "formation_energy_with_spin_orbit_eV_per_atom": -1.879, "band_gap_with_spin_orbit_eV": 1.68, "least_direct_gap_with_spin_orbit_eV": 1.68, "dimensions_of_bonding": 3, "is_polar": false, "nearest_neighbours_Å": {"Au–S": 2.41, "La–S": 2.92, "Ba–S": 3.17}, "neighbours": {"Ba": "8 S (7 at 3.17 to 3.29 and 1 at 3.70 Å) and 3 Au (1 at 3.31 and 2 at 3.55 Å)", "La": "7 S at 2.92 to 3.36 Å and 2 Au at 3.40 Å", "Au": "4 S (2 at 2.41, 1 at 2.46 and 1 at 3.08 Å), 1 Ba at 3.31 Å and 2 La at 3.40 Å [AuS₃ trigonal plane]", "S1": "3 La (2 at 2.92 and 1 at 2.96 Å), 1 Au at 3.08 Å and 2 Ba at 3.29 Å", "S2": "2 Au at 2.41 Å (125° apart), 2 La at 3.03 and 3.36 Å and 3 Ba (2 at 3.23 and 1 at 3.70 Å)", "S3": "1 Au at 2.46 Å, 2 La at 3.00 Å and 3 Ba (1 at 3.17 and 2 at 3.24 Å)"}, "lowest_mixture_of_other_formulas": [{"formula": "BaLa2S4", "space_group": "Pnma", "share_of_atoms": 0.583, "formation_energy_eV_per_atom": -2.527, "structure_is_by_analogy": true}, {"formula": "BaAu2S2", "space_group": "I4_1/amd", "share_of_atoms": 0.417, "formation_energy_eV_per_atom": -1.066}], "energy_above_that_mixture_meV_per_atom": 40}, "structure": {"cell": {"a": 11.899, "b": 4.282, "c": 11.757}, "sites": [["Ba", "4c", 0.1828, 0.25, 0.0103], ["La", "4c", 0.0061, 0.25, 0.326], ["Au", "4c", 0.2858, 0.25, 0.7486], ["S", "4c", 0.1117, 0.25, 0.5543], ["S", "4c", 0.288, 0.25, 0.3063], ["S", "4c", 0.4682, 0.25, 0.6496]], "relaxed_in": "r²SCAN+rVV10", "before_relaxation": {"source": "a calculated one from the Open Quantum Materials Database", "space_group": "Pnma", "cell": {"a": 11.973, "b": 4.302, "c": 11.886}, "sites": [["Ba", "4c", 0.1821, 0.25, 0.0103], ["La", "4c", 0.0063, 0.25, 0.3269], ["Au", "4c", 0.2825, 0.25, 0.7473], ["S", "4c", 0.1098, 0.25, 0.554], ["S", "4c", 0.292, 0.25, 0.3077], ["S", "4c", 0.4669, 0.25, 0.6531]]}}, "notes_on_the_results": {"notes": ["Through its 8 S, Ba shares faces with 2 Ba, 2 La and 2 Au, edges with 2 Ba, 4 La and 1 Au, and corners with 4 Ba, 4 La and 3 Au. Through its 7 S, La shares faces with 2 Ba, edges with 4 Ba, 4 La and 4 Au, and corners with 4 Ba, 2 La and 1 Au. Through its 4 S, Au shares faces with 2 Ba, edges with 1 Ba and 4 La, and corners with 3 Ba, 1 La and 2 Au (Au–S–Au 125°).", "No moments survive from a start with parallel spins.", "The band gap is direct, at Γ."], "on_the_method": {"known_error": "On compounds with a large volume per atom in our tests, it missed measured formation enthalpies by 0.06 eV per atom and volumes by 1.7% on average. Its competing phases and elements may have used any of our builds. Put on one zero, their energies agreed within 0.13 meV per atom in nine of ten, but about one magnetic run in fifty ended in another state."}}, "run_times": {"relaxation_and_ground_state": ["The learned potential PET-MAD, first guess at the structure, which DFT may not use (24 atoms): 17 s on 4 vCPUs (Intel Xeon).", "r²SCAN+rVV10 single point, 2 runs (24 atoms): 13 s (20 k-points, spin-polarised) and 18 s (84 k-points) on 16 vCPUs (Intel Xeon).", "r²SCAN+rVV10 single point (24 atoms, 12 k-points): 31 s on 4 vCPUs (Intel Xeon).", "r²SCAN+rVV10 relaxation (24 atoms, 20 k-points, 6 steps): 14 s on 16 vCPUs (AMD EPYC).", "r²SCAN+rVV10 single point with band energies (24 atoms, 20 k-points, bands at 54 k-points): 37 s on 16 vCPUs (Intel Xeon).", "r²SCAN+rVV10 single point with band energies (24 atoms, 20 k-points, bands at 4 k-points): 31 s on 4 vCPUs (Intel Xeon).", "r²SCAN+rVV10+SOC single point with band energies (24 atoms, 12 k-points, bands at 9 k-points): 76 s on 16 vCPUs (Intel Xeon).", "Together these used 47 vCPU-minutes."]}}